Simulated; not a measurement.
{"formula": "C10H20O7", "space_group": "P-1", "property": "effective masses", "method": {"name": "r²SCAN+rVV10 without spin–orbit coupling or phonons, as the bare bands' conductivity masses, averaged over each edge's carriers at 300 K", "program": "The DFT code and BoltzTraP2 26.3.1"}, "notes": ["A carrier's mass is the harmonic mean over directions.", "The distance to the next band is the least at one k-point, among the states within 0.1 eV of the edge.", "Coordinates of k are in the reciprocal axes of the conventional cell.", "The remaining notes are on the crystal's structure and ground state.", "In a crystal of molecules, the gap in r²SCAN+rVV10 was typically 35 to 45% narrower than by G₀W₀ in our tests."], "caution": "Some of these results are doubtful; see the notes after them.", "structure": {"cell": {"a": 6.463, "b": 8.888, "c": 10.468, "alpha": 72.44, "beta": 81.74, "gamma": 69.1}, "sites": [["C", "2i", 0.0317, 0.204, 0.0127], ["C", "2i", 0.0528, 0.0191, 0.0531], ["C", "2i", 0.1848, 0.2957, 0.4476], ["C", "2i", 0.1866, 0.1176, 0.4729], ["C", "2i", 0.2091, 0.6813, 0.0087], ["C", "2i", 0.293, 0.9051, 0.0716], ["C", "2i", 0.3181, 0.7203, 0.1096], ["C", "2i", 0.3533, 0.3058, 0.5311], ["C", "2i", 0.4163, 0.8178, 0.4839], ["C", "2i", 0.4177, 0.9963, 0.4543], ["H", "2i", 0.0193, 0.3742, 0.4743], ["H", "2i", 0.0396, 0.5909, 0.7482], ["H", "2i", 0.1007, 0.2293, 0.0906], ["H", "2i", 0.0758, 0.1157, 0.4041], ["H", "2i", 0.0874, 0.7495, 0.253], ["H", "2i", 0.1307, 0.2318, 0.9203], ["H", "2i", 0.1226, 0.076, 0.5749], ["H", "2i", 0.1928, 0.9228, 0.8162], ["H", "2i", 0.217, 0.5501, 0.0454], ["H", "2i", 0.2385, 0.4707, 0.2866], ["H", "2i", 0.2513, 0.4446, 0.7326], ["H", "2i", 0.3049, 0.6434, 0.8322], ["H", "2i", 0.3208, 0.1599, 0.7093], ["H", "2i", 0.3065, 0.8139, 0.4155], ["H", "2i", 0.3619, 0.9313, 0.1488], ["H", "2i", 0.3506, 0.7783, 0.586], ["H", "2i", 0.3886, 0.9327, 0.978], ["H", "2i", 0.3598, 0.4335, 0.4985], ["H", "2i", 0.4396, 0.1617, 0.2807], ["H", "2i", 0.4935, 0.6453, 0.1097], ["O", "2i", 0.0619, 0.0209, 0.8192], ["O", "2i", 0.2005, 0.5517, 0.755], ["O", "2i", 0.2311, 0.6661, 0.2434], ["O", "2i", 0.2336, 0.3551, 0.3071], ["O", "2i", 0.2717, 0.2803, 0.6681], ["O", "2i", 0.3416, 0.7033, 0.8866], ["O", "2i", 0.4966, 0.0403, 0.3165]], "relaxed_in": "r²SCAN+rVV10", "starting_structure": "a measured one from the Crystallography Open Database"}, "values": {"electron_mass_mₑ": 1.2, "electron_masses_by_direction_mₑ": {"at 6° from [1−10]": 0.82, "at 20° from a": 1.2, "at 8° from c": 2.9}, "electron_density_of_states_mass_mₑ": 1.6, "effective_density_of_conduction_states_at_300_K_per_cm3": 5.1e+19, "conduction_bottom_at": "Γ", "distance_to_the_next_conduction_band_eV": 0.21, "hole_mass_mₑ": 4.2, "hole_masses_by_direction_mₑ": {"along [101]": 1.6, "at 8° from [1−10]": 16, "at 6° from [11−1]": 42}, "hole_density_of_states_mass_mₑ": 8.8, "effective_density_of_valence_states_at_300_K_per_cm3": 6.6e+20, "valence_top_at": "near k = (−0.29, 0.17, 0.21)", "distance_to_the_next_valence_band_eV": 0.05}, "ground_state": {"method": "r²SCAN+rVV10", "program": "dft", "energy_above_hull_meV_per_atom": 135, "magnetic_order": "none"}, "notes_on_the_results": {"notes": ["HSE06 puts the valence top at zone-boundary point k = (0.5, 0, 0.5), so the holes' masses may differ from these.", "The remaining notes are on the crystal's structure and ground state.", "Its volume ends 7% smaller than in the measured structure from which it began. The calculation leaves out thermal and zero-point expansion."], "on_the_method": {"known_error": "We have no test on crystals of molecules or on bands as narrow as its holes', whose masses depend strongly on the functional, and whose real carriers often hop as small polarons."}}, "run_times": {"this_property": ["r²SCAN+rVV10 single point with band energies, 6 runs (74 atoms, 24 k-points): from 9 s (bands at 1 k-point) to 87 s (bands at 301 k-points) on 16 vCPUs, summing to 4.7 min.", "BoltzTraP2, band interpolation and Boltzmann transport (74 atoms, 6 bands, 581 irreducible k-points): 4 s on 4 vCPUs (AMD EPYC).", "Together these used 75 vCPU-minutes."]}}